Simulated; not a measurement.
{"property": "adsorption energy", "adsorbate": "CF3COOH", "adsorbate_name": "trifluoroacetic acid", "adsorbate_formula": "C2HF3O2", "surface": "TiN(111), with a full layer of NH in the places of the next N", "series": ["Adsorption of the carboxylic acids, RCOOH, on TiN(111), with a full layer of NH in the places of the next N, changing the group R", "Adsorption of CF3COOH on TiN(111), changing how the surface is ended"], "definition": "The energy of the slab with one adsorbate, less those of the relaxed clean slab and the free adsorbate, so that a negative one means binding. It has no zero-point, thermal or spin–orbit term.", "method": "Plane-wave PAW DFT, with a dipole correction and Gaussian smearing of 0.2 eV, extrapolated to none. r²SCAN+rVV10 relaxed the slabs at a cutoff of 570 eV with a shifted 2×2 mesh, and their energies are single points with a shifted 3×3 mesh. rev-vdW-DF2 and vdW-DF2 each relaxed the lowest structure and its references again, with no search of its own (so a looser form may be lower in it) and with the slab scaled to its own lattice, at 510 eV (570 for vdW-DF2). The free adsorbate is in a box, at Γ with 0.01 eV of smearing. The DFT code's cutoffs are the middle of a smooth edge, and its single points have its search for lower electronic states. The slab's runs have no spin.", "slab": "The slab was cut from the bulk crystal, with 7 atomic layers, of which 4 are Ti. The lowest 3 are held at the bulk's places. A held layer of O covers its back. Its cell has 48 Ti, 48 N, 12 H and 12 O, and one adsorbate on one side, which is 1.08 per nm².", "search": "The learned potential PET-MAD with D3 and another learned potential proposed poses from 240 starts and 48 further moves. DFT took a few steps in 10 trials, and went on to relax 5. The search was for the whole molecule, and didn't look for its reactions, whose products may lie much lower. Starts were put in contact, so a barrier may lie between the gas and a structure here.", "known_errors": "This sort of face wasn't checked against measurements. On others r²SCAN+rVV10 mostly bound small adsorbates too strongly, with mean errors of 23% for atoms, radicals and CO on bare metals, 31% for other molecules there and 41% on bare conducting compounds. Against the RPA on its own structures, on Cu, Ru, Mo and TiN, r²SCAN+rVV10 bound molecules more strongly by 0.42 eV on average (44%, in 38 cases), and atoms and radicals by 0.45 eV (12%, in 17). rev-vdW-DF2 did so by 21% and 13%. In 70 random cases, two searches that were at least as thorough as this one differed by over 0.05 eV in five (by up to 1.2 eV, or about 50%), and in a sixth only one of them found a minimum with the molecule whole. So a lower structure is missed in a few per cent or more. In 25 cases, 1.3 to 2 times the area moved the energy by 0.02 eV on average (1%), and 0.19 at most. On ten metallic faces two more held layers moved CO's and O's energies by 0.06 eV on average (2%), and by 0.13 at most.", "notes": ["The full, ordered layer is an idealised ending."], "adsorption_energy_eV": {"r²SCAN+rVV10": -0.69, "rev-vdW-DF2": -0.6, "vdW-DF2": -0.45}, "agreement": "The 3 functionals agree on the sign. They span 0.24 eV, or 35% of r²SCAN+rVV10's value.", "log10_of_the_desorption_rate_per_s": {"about": "Only an estimate, which takes the binding energy for the barrier. Its prefactor of 1e16 per second is assumed, and could be off by two or three powers of ten. Each 0.1 eV of error in the energy is about another, and r²SCAN+rVV10 mostly binds too strongly, so the true rate is probably higher, and may lie outside the range. A reaction may come first.", "150 °C": {"r²SCAN+rVV10": 8, "range_over_the_functionals": [8, 11]}, "300 °C": {"r²SCAN+rVV10": 10, "range_over_the_functionals": [10, 12]}}, "in_r²SCAN+rVV10": {"geometry": {"about": "A bond here is a distance within 0.4 Å of the sum of two covalent radii, or 0.3 Å with H.", "binding": "No atom of it is within bonding distance of the surface. It donates 1 hydrogen bond and accepts 1 hydrogen bond.", "hydrogen_bonds_ang": [{"adsorbate O–H···N": 1.67}, {"surface N–H···O": 2.1}], "height_of_its_lowest_O_over_the_outermost_N_ang": 2.33, "its_most_changed_bonds_free_and_adsorbed_ang": {"O–H": [[0.969, 1.032]], "C–O": [[1.335, 1.311], [1.194, 1.208]], "C–F": [[1.34, 1.343], [1.34, 1.342], [1.326, 1.327]]}, "largest_move_in_the_slab_but_for_H_ang": {"Ti": 0.06}, "shortest_distance_to_its_periodic_images_ang": 8.1}, "parts_of_the_energy_eV": {"straining_the_slab": 0.22, "straining_the_adsorbate": 0.11, "joining_the_two_in_those_shapes": -1.02}, "rVV10's_term_within_the_whole_eV": -0.23, "bader_charges_e": {"net_on_the_adsorbate's_atoms": -0.09, "at_its_closest_bonds_before_and_after": {"adsorbate H (which had bonds to 1 O)": [0.61, 0.63], "surface N (which had bonds to 1 H and 3 Ti)": [-1.45, -1.53], "surface H (which had bonds to 1 N)": [0.35, 0.41], "adsorbate O (which had bonds to 1 C)": [-1.18, -1.21]}}, "dipole_of_the_free_adsorbate_debye": 2.21, "work_function_clean_and_covered_eV": [2.49, 3.67], "d_band_centre_of_the_clean_site_from_the_fermi_level_eV": {"Ti": 1.08}, "structure": {"about": "In Å, from the slab's nearest atom, with z along the outward normal.", "cell_ang": [[10.347, 0.0, 0.0], [-5.174, 8.961, 0.0], [0.0, 0.0, 31.0]], "adsorbate": ["O -0.69 1.20 2.29", "C -0.11 0.40 3.14", "O 0.54 -0.59 2.90", "C -0.34 0.90 4.59", "F 0.18 2.13 4.74", "F -1.65 0.96 4.86", "F 0.23 0.08 5.47", "H -0.52 0.87 1.33"], "nearest_atoms_of_the_slab": ["N 0.00 0.00 0.00", "H 0.33 -0.52 0.82", "H -2.65 1.51 0.96", "H 0.01 3.04 0.96", "N -2.59 1.48 -0.05", "N 0.01 2.98 -0.05", "Ti -1.71 -0.01 -1.09", "Ti 0.87 1.48 -1.10", "H 2.55 -1.53 0.97", "H 0.04 -2.99 0.97", "H -2.57 -1.53 0.98", "H 2.60 1.44 0.98", "N -2.58 -1.51 -0.04", "Ti -1.72 2.98 -1.12", "N 2.59 1.47 -0.04", "N 2.59 -1.51 -0.05", "N -0.85 1.47 -2.34", "Ti 0.88 -1.52 -1.17", "N 0.01 -3.00 -0.05"]}}, "as_the_other_functionals_relaxed_it": {"rev-vdW-DF2": {"lattice_longer_by_percent": 0.1, "distance_from_its_H_to_Ti_ang": 2.85}, "vdW-DF2": {"lattice_longer_by_percent": 2.5, "distance_from_its_H_to_Ti_ang": 3.06}}, "orbital_levels_from_the_vacuum_eV": {"about": "An empty level within 1.2 eV of the vacuum is left out.", "r²SCAN+rVV10": {"free_adsorbate": {"highest_filled": -7.88, "lowest_empty": -2.14}}}, "runs_below": "They are those on the slab with its adsorbate, and any that ran out of memory. The references' had like inputs, and are left out with their warnings. The first steps were stopped after six on purpose, which the DFT code can call a failure.", "run_times": ["relaxations with a learned potential, and not DFT (128 atoms): 48 s on one shared H100.", "search for poses with the learned potential PET-MAD-S 1.6.0 and D3 (128 atoms): 1,651 s on 16 vCPUs (AMD EPYC).", "r²SCAN+rVV10 first steps from several poses in the DFT code, 3 runs (128 atoms): 714 to 1,773 s each on 8 vCPUs (AMD EPYC, Intel Xeon).", "r²SCAN+rVV10 relaxation, 5 runs (128 atoms): 84 to 2,918 s each on 8 vCPUs (AMD EPYC, Intel Xeon).", "run in the DFT code that needed more memory, 2 runs: 398 to 1,126 s each on 8 vCPUs (AMD EPYC, Intel Xeon).", "r²SCAN+rVV10 single point (128 atoms): 633 s on 16 vCPUs (Intel Xeon).", "r²SCAN+rVV10 single point, 2 runs (128 atoms): 511 to 960 s each on 8 vCPUs (AMD EPYC, Intel Xeon).", "rev-vdW-DF2 relaxation (128 atoms): 452 s on 8 vCPUs (AMD EPYC).", "rev-vdW-DF2 single point (128 atoms): 194 s on 8 vCPUs (AMD EPYC).", "vdW-DF2 relaxation (128 atoms): 341 s on 8 vCPUs (AMD EPYC).", "vdW-DF2 single point (128 atoms): 69 s on 16 vCPUs (AMD EPYC)."]}